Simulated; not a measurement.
{"formula": "CuP2TeO8", "space_group": "P2_1/m", "property": "magnetic ground state among collinear orders", "method": {"name": "r²SCAN+U (U = 3 eV on Cu)", "program": "dft", "known_error": "It can choose the wrong order, or give one to a crystal that really has none, and on three antiferromagnets of divalent Cu in our tests, r²SCAN with a U made the strongest coupling 1.3 to 1.9 times the measured one. Its competing phases and elements may have used one too. Put on one zero, their energies agreed within 0.13 meV per atom in nine of ten, but about one magnetic run in fifty ended in another state."}, "notes": ["The moments are spins alone, and a site's is that within a sphere whose radius is about 0.4 of its atom's shortest bond.", "A label such as O2 counts that element's sites, in the structure's order.", "The values with spin–orbit coupling rest on a further run, with no atom moved and the spins started along c. All the others leave it out.", "In our tests on ten oxides and oxychlorides of divalent Cu, the gap in r²SCAN with a U missed measured ones by 0.4 eV on average, and was from 1.0 too narrow to 0.4 too wide."], "caution": "Some of these results are doubtful; see the notes after them.", "structure": {"cell": {"a": 4.942, "b": 6.392, "c": 9.805, "beta": 102.4}, "sites": [["Cu", "2e", 0.2133, 0.25, 0.1966], ["P", "2e", 0.7402, 0.25, 0.4022], ["P", "2e", 0.8562, 0.25, 0.884], ["Te", "2e", 0.2651, 0.25, 0.6702], ["O", "2e", 0.1552, 0.25, 0.8441], ["O", "2e", 0.4283, 0.25, 0.3869], ["O", "2e", 0.8658, 0.25, 0.5616], ["O", "2e", 0.9181, 0.25, 0.0407], ["O", "4f", 0.3094, 0.5586, 0.1826], ["O", "4f", 0.1517, 0.5631, 0.6689]], "relaxed_in": "r²SCAN+U (U = 3 eV on Cu)", "starting_structure": "a calculated one from the Materials Project"}, "values": {"magnetic_order": "antiferromagnetic", "kind_of_order_is_decided_in_this_method": true, "net_moment_μB_per_formula_unit": 0.0, "site_moments_μB": {"Cu": [0.74, -0.74], "O2": [0.04, -0.04], "O4": [0.04, -0.04], "O5": [0.04, -0.04]}, "with_spin_orbit": {"sizes_of_spin_moments_μB": {"Cu": 0.74}}, "without_it_on_the_same_k_points": {"sizes_of_spin_moments_μB": {"Cu": 0.74}}, "list_of_orders": [{"order": "the ground state's order (spins opposed in none of the Cu–Cu pairs at 4.94 Å, half at 5.10 Å and half at 6.81 Å)", "energy_meV_per_magnetic_atom": -8.9}, {"order": "spins opposed in all of the Cu–Cu pairs at 4.94 Å, half at 5.10 Å and half at 6.81 Å", "energy_meV_per_magnetic_atom": -8.8}, {"order": "spins opposed in none of the Cu–Cu pairs at 4.94 Å, all at 5.10 Å and all at 6.81 Å", "energy_meV_per_magnetic_atom": -3.3}, {"order": "spins opposed in all of the Cu–Cu pairs at 4.94 Å, all at 5.10 Å and all at 6.81 Å", "energy_meV_per_magnetic_atom": -3.3}, {"order": "parallel spins", "energy_meV_per_magnetic_atom": 0}]}, "ground_state": {"method": "r²SCAN+U", "program": "dft", "energy_above_hull_meV_per_atom": 24}, "notes_on_the_results": {"notes": ["By their coarse meshes of k-points, the list's energies can be several meV off.", "The crystal's relaxation moved far from the starting structure.", "Spins are parallel out to 4.94 Å, and opposed in half of the Cu–Cu pairs at 5.10 Å and in half at 6.15 Å. The spins form (010) layers 3.2 Å apart, two up and two down.", "This is the lowest state found from 16 collinear starts. The list's distances and energies, per Cu, are from rougher runs with fewer k-points, on the structure relaxed from parallel spins. With the full k-points, and relaxed only where that promised a gain, this state lies 8.8 meV per Cu below parallel spins. Relaxing this order promised next to no gain, so its structure is the one to which the parallel start relaxed. The list leaves out further states, from −3.1 up.", "The electrons with a U may settle in several states, and this is the lowest that a search found in this cell."]}}